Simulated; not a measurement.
{"material": "amorphous SiO₂/largely crystalline HfO₂ with an oxide layer of 50% Be and 50% Nb", "family": "dipole layers between amorphous silica and largely crystalline hafnia", "design": {"dopant": "Nb", "codopant": "Be", "share": 50}, "added_cations_1e14_per_cm2": {"Be": 3.63, "Nb": 3.63}, "method": "Learned potentials made this structure. NEP89 quenched the two films, and PET-MAD relaxed them, and then, with every mass set to 25 u, melted the middle of the stack at 5000 K, held it at 3200 K for 4.5 ps, cooled it to 1400 K in 9 ps and then to 100 K, and relaxed it. r²SCAN at 500 eV (PAW, Γ point, dipole correction) then relaxed it for up to 12 steps, towards 0.12 eV/Å. Atoms tagged 0 stayed where the potentials put them, and those tagged 2 moved as one body. The undoped stacks' and crystalline oxides' values were calculated beforehand in the DFT code, with the same PAW files. A threshold shift is the vacuum step of a blank, which is the same stack with a layer of HfO₂, less this stack's.", "check_against_measurements": "This method missed its check: for six elements, differences between mean shifts were 0.32 V off, where 0.25 was allowed and predicting no change gives 0.44. That supports a large change's direction, and not its size. The other quantities are unchecked. No measured shift was compared for Be. No measured shift was compared for Nb.", "limits": "There is no silicon channel, gate metal or fixed charge, and the layer was put at the interface by hand. The potentials have no explicit long-range electrostatics. PET-MAD's energies favour large dipoles more than r²SCAN's do, so it probably exaggerates differences between layers. The slab's free faces can set its gap. The melt's height is fixed by an assumed volume for each oxide, which the added thickness mostly repeats.", "note": "This is one small glass. Its step scatters from glass to glass by 0.6 to 1.2 V, depending on the layer, so only the mean of many is a prediction. A state's shares are as the DFT code divides it among the atoms, and another division would give other shares.", "zero_of_the_shifts": "The blank only adds HfO₂ to HfO₂, which should shift nothing, yet its vacuum step lies 0.26 ± 0.05 V from that of the stack with no layer, for an unknown cause. So the zero of these shifts is unsure by about that much, and those from the blank were mostly more negative than the measured ones. This layer's mean shift is negative from the blank and positive from the stack with no layer, so the calculation doesn't show which way it moves a threshold.", "threshold_shift_of_all_cells_V": {"mean": -0.103, "standard_error": 0.074, "cells": 126, "mean_from_the_stack_with_no_layer": 0.166}, "r2SCAN": {"vacuum_step_hafnia_less_silica_eV": -2.129, "slab_gap_eV": 2.882, "highest_filled_state_shares": {"Si": 0.02, "O": 0.94, "Hf": 0.02, "Nb": 0.0, "Be": 0.02}, "lowest_empty_state_shares": {"Si": 0.01, "O": 0.34, "Hf": 0.05, "Nb": 0.59, "Be": 0.01}, "threshold_shift_V": 0.503, "largest_force_left_eV_per_angstrom": 0.102, "dopants": {"Be": {"effective_coordination_number": 3.05, "oxygen_bond_angstrom": 1.562, "share_of_its_oxygens_on_Si": 0.38, "share_of_its_oxygens_on_Hf": 0.62}, "Nb": {"effective_coordination_number": 4.54, "oxygen_bond_angstrom": 1.915, "share_of_its_oxygens_on_Si": 0.32, "share_of_its_oxygens_on_Hf": 0.68}}, "Si_O_Si_bridges": 42, "oxygens_on_one_Si": 12, "O_O_bonds": 0}, "structure_from_the_learned_potentials": {"cell_angstrom": [10.5, 10.5, 29.0], "elements": "Si Si O O Si O O Si O Si Si Si O O O O Si Si O O O O Si O O O O O Si O Si O O O O O Si O Si O Si O O O O O O O O O Si O Si Si Si Si O Si O O O O O Si Si O O O O O O Si O O O O O O Hf O O O O O Hf O O Hf O Hf O O Hf O O O Hf Hf O Hf Hf O O Hf O O O O Hf Hf O Hf Hf Hf O O O O Hf O O O O O O O Hf O Hf Hf O O Hf O O O O Hf Hf Hf O Hf O O O O Nb O Be Nb O O Nb Nb Be O O O Be O Be O O O O O", "tags": "1001111011100101110100101010010110101001110001111110100011100001001110101122122121122222211111211212222112122221212111122211111121222121212111221111111111111111111111", "positions_angstrom": [[8.261, 6.141, 14.485], [10.06, 7.42, 6.439], [2.42, 7.739, 7.578], [3.37, 8.018, 9.896], [6.159, 1.055, 14.622], [0.718, 3.616, 9.485], [8.193, 5.9, 10.178], [6.4, 3.985, 6.986], [5.458, 9.791, 10.277], [1.811, 1.828, 12.045], [7.835, 0.115, 12.385], [7.18, 6.887, 6.133], [9.618, 8.591, 7.491], [4.968, 0.809, 12.26], [2.889, 2.609, 8.502], [0.592, 9.572, 10.129], [10.349, 3.727, 10.81], [7.711, 4.396, 9.784], [6.654, 5.325, 6.043], [10.389, 5.224, 11.421], [2.307, 5.9, 5.782], [6.117, 7.909, 5.403], [5.086, 4.858, 11.207], [0.992, 3.598, 6.976], [3.992, 4.243, 10.192], [8.722, 7.001, 5.574], [9.59, 7.752, 11.248], [6.251, 1.048, 8.55], [8.091, 9.01, 7.856], [6.426, 4.124, 10.708], [3.432, 8.661, 8.428], [2.146, 1.002, 10.687], [5.036, 10.384, 14.63], [0.709, 1.144, 8.423], [0.462, 2.713, 11.884], [4.889, 4.062, 7.555], [9.132, 6.244, 11.453], [2.571, 5.163, 8.256], [4.986, 8.916, 6.028], [0.968, 8.771, 12.712], [1.58, 0.166, 9.417], [1.288, 0.803, 13.218], [0.806, 8.001, 5.535], [0.138, 6.085, 7.2], [6.625, 2.439, 6.405], [6.788, 9.364, 12.454], [7.431, 0.941, 11.024], [9.379, 10.175, 12.207], [3.077, 2.58, 12.604], [8.838, 3.371, 10.334], [3.786, 7.429, 11.337], [2.778, 10.134, 8.421], [10.388, 9.104, 11.513], [1.266, 2.675, 8.311], [3.678, 4.028, 8.622], [6.469, 0.862, 6.925], [5.069, 6.465, 11.065], [5.291, 9.808, 11.909], [6.448, 1.026, 16.249], [7.447, 4.266, 8.185], [7.717, 10.283, 6.869], [4.834, 8.659, 7.634], [3.55, 8.438, 5.341], [6.746, 0.133, 9.787], [1.484, 5.181, 7.031], [7.299, 7.582, 7.619], [4.904, 4.59, 12.806], [7.889, 9.559, 9.342], [7.548, 0.925, 13.778], [5.354, 0.035, 6.0], [4.199, 8.697, 12.289], [2.321, 7.546, 5.963], [3.736, 1.426, 17.415], [6.661, 6.236, 18.144], [3.609, 4.376, 23.608], [6.054, 7.871, 23.656], [7.894, 0.787, 20.01], [6.374, 6.119, 21.844], [7.491, 0.871, 22.124], [5.673, 4.278, 16.456], [3.653, 6.116, 21.647], [2.186, 8.192, 14.697], [2.301, 7.987, 19.957], [8.908, 9.618, 21.647], [7.492, 4.37, 22.13], [8.862, 7.871, 23.604], [3.608, 0.872, 23.599], [2.243, 7.868, 22.125], [6.05, 0.866, 23.648], [2.307, 2.431, 16.358], [4.818, 4.543, 19.435], [0.36, 3.085, 16.423], [9.465, 9.902, 19.686], [8.782, 7.576, 14.996], [8.856, 0.873, 23.6], [2.41, 4.314, 20.143], [3.767, 9.413, 19.511], [10.156, 6.118, 23.233], [10.186, 7.943, 19.61], [2.243, 4.37, 22.13], [4.908, 9.616, 23.227], [6.373, 2.621, 21.841], [1.128, 9.619, 21.845], [2.433, 7.164, 16.548], [9.025, 4.949, 15.355], [6.053, 4.366, 23.659], [8.405, 5.999, 12.889], [8.902, 2.624, 21.647], [4.905, 6.117, 23.235], [2.24, 0.871, 22.128], [3.652, 2.627, 21.649], [8.929, 6.273, 19.442], [7.494, 7.868, 22.129], [3.601, 2.669, 19.369], [1.124, 6.118, 21.838], [10.423, 1.087, 19.403], [5.743, 8.422, 16.382], [7.583, 7.736, 19.984], [9.318, 2.754, 19.541], [8.86, 4.376, 23.605], [3.656, 9.616, 21.643], [1.123, 2.619, 21.838], [2.881, 0.799, 19.954], [5.391, 10.108, 18.463], [2.608, 3.552, 17.87], [10.058, 4.47, 18.758], [9.467, 8.492, 16.609], [5.644, 2.258, 18.956], [10.155, 9.618, 23.234], [3.355, 6.003, 19.486], [0.804, 7.866, 23.655], [0.799, 0.871, 23.657], [4.905, 2.619, 23.234], [3.148, 3.666, 15.073], [0.803, 4.367, 23.655], [4.06, 6.384, 17.549], [3.612, 7.87, 23.598], [6.924, 0.845, 18.184], [10.154, 2.619, 23.232], [4.394, 10.249, 16.521], [9.284, 6.568, 17.477], [6.401, 4.05, 18.375], [6.379, 9.617, 21.836], [8.902, 6.121, 21.647], [2.425, 0.376, 15.616], [4.137, 6.194, 15.175], [10.366, 4.862, 16.709], [8.033, 2.649, 18.03], [4.425, 2.01, 12.908], [5.664, 6.649, 16.447], [10.158, 9.937, 15.307], [4.852, 7.659, 19.723], [1.258, 9.938, 14.456], [4.764, 4.404, 14.691], [1.07, 7.685, 18.851], [5.394, 2.455, 14.197], [1.649, 6.307, 18.293], [0.809, 8.388, 17.283], [6.253, 7.294, 19.332], [3.258, 8.92, 17.516], [1.992, 7.659, 13.176], [7.778, 4.461, 19.953], [8.495, 9.771, 17.891], [1.124, 5.784, 15.77], [6.675, 6.0, 14.861], [2.629, 6.737, 12.195]]}, "structure_after_r2SCAN": {"cell_angstrom": [10.5, 10.5, 29.0], "elements": "Si Si O O Si O O Si O Si Si Si O O O O Si Si O O O O Si O O O O O Si O Si O O O O O Si O Si O Si O O O O O O O O O Si O Si Si Si Si O Si O O O O O Si Si O O O O O O Si O O O O O O Hf O O O O O Hf O O Hf O Hf O O Hf O O O Hf Hf O Hf Hf O O Hf O O O O Hf Hf O Hf Hf Hf O O O O Hf O O O O O O O Hf O Hf Hf O O Hf O O O O Hf Hf Hf O Hf O O O O Nb O Be Nb O O Nb Nb Be O O O Be O Be O O O O O", "tags": "1001111011100101110100101010010110101001110001111110100011100001001110101122122121122222211111211212222112122221212111122211111121222121212111221111111111111111111111", "positions_angstrom": [[8.27, 6.121, 14.45], [10.06, 7.42, 6.439], [2.42, 7.739, 7.578], [3.404, 8.016, 9.894], [6.201, 1.041, 14.604], [0.732, 3.61, 9.494], [8.196, 5.894, 10.16], [6.4, 3.985, 6.986], [5.472, 9.79, 10.28], [1.808, 1.829, 12.045], [7.862, 0.117, 12.363], [7.18, 6.887, 6.133], [9.618, 8.591, 7.491], [4.958, 0.792, 12.261], [2.889, 2.609, 8.502], [0.611, 9.564, 10.118], [10.356, 3.726, 10.81], [7.717, 4.388, 9.779], [6.654, 5.325, 6.043], [10.398, 5.227, 11.404], [2.307, 5.9, 5.782], [6.117, 7.909, 5.403], [5.1, 4.844, 11.201], [0.992, 3.598, 6.976], [3.998, 4.244, 10.189], [8.722, 7.001, 5.574], [9.599, 7.75, 11.227], [6.251, 1.048, 8.55], [8.091, 9.01, 7.856], [6.436, 4.108, 10.707], [3.432, 8.661, 8.428], [2.136, 1.013, 10.683], [5.096, 10.354, 14.618], [0.709, 1.144, 8.423], [0.46, 2.717, 11.898], [4.889, 4.062, 7.555], [9.141, 6.242, 11.425], [2.571, 5.163, 8.256], [4.986, 8.916, 6.028], [0.999, 8.754, 12.685], [1.583, 0.171, 9.41], [1.298, 0.794, 13.215], [0.806, 8.001, 5.535], [0.138, 6.085, 7.2], [6.625, 2.439, 6.405], [6.813, 9.372, 12.448], [7.445, 0.947, 11.012], [9.403, 10.169, 12.188], [3.075, 2.571, 12.615], [8.848, 3.369, 10.332], [3.814, 7.412, 11.329], [2.778, 10.134, 8.421], [10.408, 9.093, 11.496], [1.266, 2.675, 8.311], [3.678, 4.028, 8.622], [6.469, 0.862, 6.925], [5.102, 6.45, 11.071], [5.307, 9.796, 11.909], [6.492, 1.01, 16.23], [7.447, 4.266, 8.185], [7.717, 10.283, 6.869], [4.834, 8.659, 7.634], [3.55, 8.438, 5.341], [6.754, 0.134, 9.782], [1.484, 5.181, 7.031], [7.299, 7.582, 7.619], [4.911, 4.552, 12.796], [7.896, 9.559, 9.342], [7.587, 0.935, 13.754], [5.354, 0.035, 6.0], [4.231, 8.671, 12.294], [2.321, 7.546, 5.963], [3.772, 1.398, 17.409], [6.725, 6.217, 18.133], [3.703, 4.366, 23.59], [6.148, 7.86, 23.638], [7.966, 0.777, 19.984], [6.468, 6.108, 21.826], [7.584, 0.86, 22.106], [5.722, 4.266, 16.443], [3.747, 6.105, 21.629], [2.204, 8.151, 14.672], [2.364, 7.988, 19.947], [9.001, 9.608, 21.629], [7.585, 4.359, 22.112], [8.955, 7.86, 23.586], [3.702, 0.861, 23.581], [2.336, 7.857, 22.107], [6.143, 0.855, 23.63], [2.324, 2.388, 16.347], [4.87, 4.516, 19.381], [0.373, 3.035, 16.406], [9.523, 9.868, 19.659], [8.797, 7.545, 14.982], [8.949, 0.862, 23.582], [2.483, 4.302, 20.124], [3.828, 9.395, 19.482], [10.249, 6.108, 23.215], [10.258, 7.915, 19.596], [2.336, 4.359, 22.112], [5.001, 9.606, 23.209], [6.466, 2.61, 21.823], [1.221, 9.608, 21.828], [2.481, 7.123, 16.525], [9.033, 4.922, 15.303], [6.147, 4.355, 23.641], [8.407, 5.992, 12.857], [8.995, 2.613, 21.629], [4.998, 6.106, 23.217], [2.333, 0.86, 22.11], [3.746, 2.616, 21.631], [9.015, 6.248, 19.416], [7.588, 7.858, 22.111], [3.665, 2.643, 19.326], [1.217, 6.107, 21.82], [10.478, 1.05, 19.376], [5.784, 8.393, 16.379], [7.663, 7.722, 19.958], [9.369, 2.719, 19.512], [8.953, 4.366, 23.587], [3.749, 9.606, 21.625], [1.216, 2.608, 21.82], [2.945, 0.782, 19.95], [5.445, 10.104, 18.441], [2.615, 3.51, 17.854], [10.099, 4.445, 18.72], [9.514, 8.467, 16.575], [5.707, 2.239, 18.923], [10.248, 9.607, 23.216], [3.424, 5.986, 19.469], [0.898, 7.856, 23.637], [0.892, 0.86, 23.639], [4.998, 2.608, 23.216], [3.183, 3.628, 15.083], [0.896, 4.356, 23.637], [4.121, 6.371, 17.533], [3.705, 7.859, 23.58], [6.986, 0.817, 18.154], [10.247, 2.609, 23.214], [4.442, 10.228, 16.503], [9.349, 6.543, 17.449], [6.468, 4.027, 18.352], [6.472, 9.607, 21.818], [8.995, 6.11, 21.629], [2.483, 0.334, 15.59], [4.16, 6.164, 15.167], [10.37, 4.811, 16.657], [8.089, 2.623, 17.999], [4.431, 2.004, 12.903], [5.716, 6.621, 16.439], [10.201, 9.908, 15.281], [4.931, 7.654, 19.706], [1.3, 9.913, 14.43], [4.788, 4.379, 14.684], [1.14, 7.677, 18.831], [5.415, 2.431, 14.191], [1.732, 6.309, 18.294], [0.848, 8.355, 17.26], [6.331, 7.295, 19.308], [3.304, 8.895, 17.498], [2.024, 7.642, 13.148], [7.848, 4.431, 19.94], [8.551, 9.736, 17.865], [1.164, 5.728, 15.774], [6.688, 5.967, 14.835], [2.654, 6.713, 12.173]]}, "run_times": ["melt and quench of 2 cells with the learned potential PET-MAD, 64 runs (166 atoms): 3,505 to 8,430 s each on 4 vCPUs (AMD EPYC).", "r²SCAN relaxation, 128 runs (166 atoms): 115 to 928 s each on 16 vCPUs (AMD EPYC, Intel Xeon).", "HSE06 single point, 4 runs (166 atoms): 408 to 660 s each on 16 vCPUs (AMD EPYC, Intel Xeon)."]}